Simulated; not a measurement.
{"formula": "Cu6SnWS8", "space_group": "F-43m", "property": "point defect", "of": {"defect": "S vacancy", "site": ["S", "16e", 0.3803, 0.3803, 0.3803]}, "method": {"name": "r²SCAN supercell at one k-point, searched from several starting structures in PBEsol, corrected for its size, and set against HSE06's band edges", "program": "VASP 6.6.1, with our DFT code for the band edges and the permittivity, and pydefect 0.10.1 for the correction", "known_error": "Seven anion vacancies' levels were 0.6 eV from measured ones on average; formation energies were 0.5 eV off for Schottky and Frenkel pairs, nearly all in halides, and a like calculation of neutral oxygen vacancies was 0.8 eV off."}, "notes": ["The remaining notes are on the crystal's structure and ground state.", "r²SCAN puts Cu's and Ag's filled d levels too high, so such a compound's gap is typically 0.6 to 1.1 eV too narrow, and can close."], "caution": "Some of these results are doubtful; see the notes after them.", "values": {"host_band_gap_eV": 1.6, "stable_charges": [0], "further_charges_may_be_stable": true, "transition_levels": [], "formation_energy_with_fermi_level_at_valence_band_top_eV": {"0": 1.35}, "formation_energy_with_fermi_level_in_mid_gap_eV": 1.35, "growth_for_these_energies": {"favours_the_defect": "most", "chemical_potentials_from_elements_at_0_K_eV": {"S": -0.83}, "in_equilibrium_with": ["elemental Cu", "solid WS₂ from the Materials Project", "solid Cu₃SnS₄ from Alexandria"]}, "opposite_growth": {"chemical_potentials_from_elements_at_0_K_eV": {"S": -0.05}, "in_equilibrium_with": ["solid WS₂ from the Materials Project", "solid Cu₃SnS₄ from Alexandria", "solid CuS from the Materials Project"], "adds_to_formation_energy_eV": 0.78}}, "structure": {"cell": {"a": 10.808}, "sites": [["Cu", "24f", 0.2515, 0, 0], ["Sn", "4c", 0.25, 0.25, 0.25], ["W", "4a", 0, 0, 0], ["S", "16e", 0.3803, 0.3803, 0.3803], ["S", "16e", 0.8795, 0.8795, 0.8795]], "relaxed_in": "r²SCAN", "starting_structure": "a calculated one from the Materials Cloud three-dimensional crystals database, as copied in the data set Massive Atomic Diversity"}, "ground_state": {"method": "r²SCAN", "program": "our DFT code", "energy_above_hull_meV_per_atom": 0, "magnetic_order": "none"}, "notes_on_the_results": {"notes": ["Charges from +2 to 0 were calculated, in a supercell of 64 atoms whose images lie 10.8 Å apart. There, at one mean-value k-point, away from Γ, VASP relaxed eight defect structures with PBEsol, and then, with r²SCAN, the best at each charge that the defect held. A relaxation stops, often at its first step in the second functional, once it is predicted to gain under 4 meV more in the first or 8 meV in the second, and that gain is counted. One that runs out of steps may have up to 50 meV left. The size correction (after Kumagai and Oba) uses a static permittivity of 8.4. Of two sites it is on the one that is lowest at a charge of +2, by 1.49 eV in PBEsol. Its other charges were started only there, and on another site its levels may differ.", "Aligned by the mean electrostatic potential, HSE06's valence-band top lies 0.66 eV below r²SCAN's, and its conduction-band bottom 0.14 eV above r²SCAN's, whose gap is 0.80 eV with the supercell's settings. These values leave out spin–orbit coupling, which narrows the ground state's gap by 0.03 eV. Unless it is said below, a deep level stays put while those edges move, so its depth changes by that edge's shift.", "The defect is neutral at every Fermi level, with no level in the gap.", "At a charge of 0, its 3 nearest Cu (at first 2.30 Å away) move about 0.4 Å outwards, and its nearest Sn (at first 2.44 Å away) moves about 0.55 Å inwards.", "No run was made at a negative charge, since the search stops where PBEsol shows no level of the defect's own for more electrons, so such a state isn't ruled out.", "The remaining notes are on the crystal's structure and ground state.", "Learned potentials relaxed some other structures of this formula and put them higher, and DFT didn't calculate them, so one may still be lower."]}, "run_times": {"this_property": ["Our DFT code, r²SCAN single point (16 atoms, 3×3×3 k-mesh): 11 s on 4 vCPUs (AMD EPYC).", "Our DFT code, HSE06 single point (16 atoms, 4×4×4 k-mesh): 38 s on 16 vCPUs (AMD EPYC).", "Our DFT code, r²SCAN single point with band energies (16 atoms, 4×4×4 k-mesh, bands at 4 k-points): 13 s on 4 vCPUs (AMD EPYC).", "Our DFT code, r²SCAN DFPT Γ-point phonons, permittivity and Born charges with their ground state (16 atoms, 5×5×5 k-mesh, further k-points of its own for the field's response): 98 s on 16 vCPUs (AMD EPYC).", "pydefect, finite-size charge corrections, 6 runs: 2 s each on 4 vCPUs, summing to 12 s.", "Its runs, timed or not, include those on the perfect crystal, and any on an element, but not those behind its hull of competing phases."]}}